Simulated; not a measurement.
{"formula": "VF4", "space_group": "P2_1/c", "property": "dielectric response", "method": {"name": "PBEsol+U (U = 2.4 eV on V) perturbation theory, at 0 K, in its magnetic order", "program": "dft", "known_error": "In our tests of PBEsol on magnetic insulators, nearly all with a U, the electronic permittivity was typically 17% above the measured one (17 crystals, whose mean errors ran from 5 to 40%), and the static one typically 15% off, mostly too high, and at worst by about 43% (19, many measured at room temperature), but no tested crystal was made of layers or chains."}, "notes": ["The indices and the reflectance, at normal incidence, hold well below the gap and above the vibrations, and the polarisability is by Clausius and Mossotti's relation. A single permittivity is a mean over directions, and the single index and the reflectance follow from the mean electronic permittivity. The principal indices are listed lowest first, and the birefringence is their spread.", "Tensors have x along a and y in the plane of a and b, and a Born tensor is that of the atom at its site's listed position, with a row for each direction of the field. An element's sites are numbered in the structure's order.", "The listed frequencies are harmonic, at Γ and transverse, with each degenerate set given once. Stability away from Γ wasn't calculated.", "The remaining notes are on the crystal's structure and ground state.", "In our tests on five chlorides and bromides, the gap in r²SCAN with a U was up to 1.5 eV too narrow. We have tested no fluoride, whose gap may be several eV too narrow.", "r²SCAN+U+rVV10 can choose the wrong magnetic order, or give one to a crystal that really has none.", "A U can give moments to a compound with one d electron that really has none, as it does the metal SrVO₃, and VO₂, whose ions really pair."], "caution": "Some of these results are doubtful; see the notes after them.", "structure": {"cell": {"a": 5.205, "b": 4.931, "c": 5.333, "beta": 118.09}, "sites": [["V", "2a", 0, 0, 0], ["F", "4e", 0.1056, 0.1878, 0.3516], ["F", "4e", 0.3503, 0.6253, 0.6355]], "relaxed_in": "r²SCAN+U+rVV10 (U = 1 eV on V)", "starting_structure": "a measured one from the Crystallography Open Database"}, "values": {"static_permittivity": null, "electronic_permittivity": 2.57, "ionic_permittivity": null, "refractive_index": 1.6, "principal_refractive_indices": [1.551, 1.627, 1.63], "birefringence": 0.079, "reflectance_below_the_gap": 0.054, "electronic_polarisability_Å3_per_formula_unit": 5.84, "static_permittivity_tensor": null, "electronic_permittivity_tensor": [[2.49, 0, -0.12], [0, 2.65, 0], [-0.12, 0, 2.58]], "born_charges_e": [{"site": "V", "mean": 4.31, "tensor": [[3.93, -0.07, -0.47], [-0.04, 4.62, 0.44], [-0.44, -0.55, 4.39]]}, {"site": "F1", "mean": -1.27, "tensor": [[-0.65, 0.57, 0.55], [0.57, -1.66, -1.06], [0.54, -1.06, -1.5]]}, {"site": "F2", "mean": -0.89, "tensor": [[-1.32, -0.26, -0.32], [-0.3, -0.66, -0.09], [-0.32, -0.16, -0.69]]}], "infrared_active_frequencies_cm-1": [49, 54, 138, 147, 157, 223, 244, 265, 287, 419, 427, 454, 457, 765, 773], "permittivity_that_each_adds": null, "other_optical_frequencies_cm-1": [56, 91, 147, 184, 198, 273, 309, 313, 498, 559, 677, 688], "highest_polar_longitudinal_frequency_cm-1": 859}, "ground_state": {"method": "r²SCAN+U+rVV10", "program": "dft", "energy_above_hull_meV_per_atom": 0, "magnetic_order": "antiferromagnetic"}, "notes_on_the_results": {"notes": ["Perturbation theory here doesn't take r²SCAN+U+rVV10 with spin, so the crystal was relaxed again in PBEsol+U, with a U of 2.4 eV on V. These results are for that crystal, and the structure that is given is the one from which it began. The new cell is 18.0% larger, and its gap on the k-mesh is 2.11 eV.", "Light that passes straight through the layers has indices of 1.627 and 1.629, which differ by 0.002.", "The static permittivity is too unsure to count as a result. It rests on a polar vibration so soft, at 49 cm⁻¹, that a small error in the forces would change it by more than a fifth. As calculated, the static permittivity would be 56.8 along b, and from 3.18 to 56.2 in the plane of a and c, with a mean of 38.7. The polar vibrations' mean frequency, weighted by what each adds and taken over inverse squares, is only roughly 53 cm⁻¹.", "The lowest optical vibration's kinetic energy is 79% F and 21% V, and the highest one's 56% F and 44% V.", "In PBEsol+U the crystal relaxed again to an a axis 13% longer than the given structure's. So the given structure's own values may differ.", "The structure's symmetry forbids piezoelectricity.", "The remaining notes are on the crystal's structure and ground state.", "Its volume ends 6% smaller than in the measured structure from which it began. The calculation leaves out thermal and zero-point expansion."]}, "run_times": {"this_property": ["PBEsol+U single point, 4 runs (10 atoms, spin-polarised): from 5 s (36 k-points, light settings) to 20 s (96 k-points) on 4 vCPUs (Intel Xeon), summing to 51 s.", "PBEsol+U search for the lowest filling of the orbitals, 2 runs (10 atoms, 3×3×3 k-mesh, spin-polarised, light settings): 3 to 7 s each on 4 vCPUs (Intel Xeon).", "PBEsol+U relaxation, stopped by an error (10 atoms, 96 k-points, spin-polarised, 30 steps): 1.9 min on 16 vCPUs (AMD EPYC).", "PBEsol+U relaxation, 2 runs (10 atoms, spin-polarised, 2 steps): 9 s (72 k-points) and 43 s (264 k-points) on 16 vCPUs (AMD EPYC).", "PBEsol+U single point with band energies, 2 runs (10 atoms, 264 k-points, spin-polarised): 19 s (bands at 83 k-points) and 26 s (bands at 204 k-points) on 16 vCPUs (Intel Xeon).", "PBEsol+U DFPT Γ-point phonons, permittivity and Born charges with their ground state (10 atoms, 120 k-points, 320-point k-mesh for the field's response in a reduced basis, spin-polarised): 5.0 min on 16 vCPUs (AMD EPYC).", "Together these used 2.3 vCPU-hours."]}}